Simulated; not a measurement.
{"formula": "LuCo4B4", "space_group": "P4_2/nmc", "property": "electric field gradients and quadrupole couplings", "method": {"name": "r²SCAN", "program": "dft", "known_error": "In our tests on 74 crystals, none a known magnet or with a U, 83 quadrupole couplings lay typically 10% from the measured ones, but small ones can be far off, and in four salts with nearly degenerate d orbitals Fe's Mössbauer splittings were mostly 1.6 to 3 times too large."}, "notes": ["The gradients are for atoms at rest. Vzz is the tensor's principal value of largest size. A coupling is the size of eQVzz/h, for the isotope's tabulated quadrupole moment Q (Stone, IAEA, INDC(NDS)-0833, 2021).", "Spin–orbit coupling is left out, which can move the gradients at and beside Lu. In our tests it moved some heavy elements' by next to nothing, and Bi's in Bi₂Se₃ by over half.", "The gradients are those of the magnetic state, whose order, uneven filling of the orbitals or slight distortion can give a site a gradient or an asymmetry that the structure's symmetry forbids. Where it makes a site's atoms differ, the largest is given. An NQR line leaves out the hyperfine field of that order, which would split it.", "The remaining notes are on the crystal's structure and ground state.", "r²SCAN can give a metal moments that are too large, or that the real one lacks, and can choose the wrong order."], "caution": "Some of these results are doubtful; see the notes after them.", "structure": {"origin_choice": 2, "cell": {"a": 4.963, "c": 6.867}, "sites": [["Lu", "2a", 0.75, 0.25, 0.75], ["Co", "8g", 0.25, 0.504, 0.6147], ["B", "8g", 0.25, 0.0739, 0.9098]], "relaxed_in": "r²SCAN", "starting_structure": "a calculated one from the Materials Project"}, "values": {"sites": {"Lu": {"Vzz_1e21_V_per_m2": -10.2, "asymmetry": 0.0, "isotope": "175Lu", "quadrupole_coupling_size_MHz": 865, "highest_NQR_line_MHz": 185}, "Co": {"Vzz_1e21_V_per_m2": -1.9, "asymmetry": 0.29, "isotope": "59Co", "quadrupole_coupling_size_MHz": 19.3, "highest_NQR_line_MHz": 4.09}, "B": {"Vzz_1e21_V_per_m2": -0.59, "asymmetry": 0.45, "Vzz_axis": "at 30° to its shortest bond (to B)", "isotope": "11B", "quadrupole_coupling_size_MHz": 0.579, "highest_NQR_line_MHz": 0.299}}}, "ground_state": {"method": "r²SCAN", "program": "dft", "energy_above_hull_meV_per_atom": 0, "magnetic_order": "antiferromagnetic"}, "notes_on_the_results": {"notes": ["By Löwdin's projections, B's p orbital along the axis of Vzz holds 0.94 electrons, and the two across it 0.90 each on average. These counts move charge from anions to cations, so they compare only between sites with like neighbours, and to about 0.03 electron. In our tests an imbalance of under 0.2 electron followed the gradient poorly.", "At Lu and Co, a coarser mesh of k-points may change the gradient by up to a quarter, or by 0.04 × 10²¹ V/m² where it is small.", "The remaining notes are on the crystal's structure and ground state.", "In its magnetic order, a distortion shifts atoms by up to 0.02 Å, which is averaged out in the structure that is given."]}, "run_times": {"this_property": ["r²SCAN single point with electric field gradients, 2 runs (36 atoms, spin-polarised): 37 s (144 k-points) and 73 s (288 k-points) on 16 vCPUs (AMD EPYC).", "r²SCAN single point (36 atoms, 256 k-points, spin-polarised): 92 s on 16 vCPUs (AMD EPYC).", "Together these used 54 vCPU-minutes."]}}